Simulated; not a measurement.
{"formula": "Tl2RuBr2Cl4", "space_group": "C2/m", "property": "magnetocrystalline anisotropy and orbital moments", "method": {"name": "r²SCAN with spin–orbit coupling, in the projected form, by second variation, and then self-consistently", "program": "dft", "known_error": "Our tests hardly cover such a crystal, and so don't give its error. r²SCAN has no unique form for spins that can tilt. On 60 random magnets with small cells, in the DFT code but with older PAW data and coarser k-meshes, the spin–orbit part in its multicollinear form, which we trust less, differed from the projected form's by a median of 21%, and had the other sign for 6."}, "notes": ["With 4d and 5d ions we have set three insulators against measurements, whose sizes are uncertain by a factor of two or three. For SrRu₂O₆ and NaOsO₃ r²SCAN gave the measured easy axis, but a smaller size, by up to about five times, or fifteen with canting left out. For (NH₄)₂ReF₆, with rubidium standing in for its ammonium, it gave about twice the size that a powder's susceptibility suggests, and the other sign.", "The anisotropy is for 0 K, and includes the dipolar energy. We haven't tested the orbital moments against measurements.", "An element's sites are numbered as they come in the structure.", "The remaining notes are on the crystal's structure and ground state.", "Without a U, the gap in r²SCAN+rVV10 of a compound with moments on an open d shell can be several times too narrow.", "The magnetic orders were compared without spin–orbit coupling, which is strong on Ru, and can change which is lowest.", "r²SCAN+rVV10 can choose the wrong magnetic order, or give one to a crystal that really has none."], "structure": {"cell": {"a": 9.701, "b": 10.256, "c": 6.812, "beta": 135.18}, "sites": [["Tl", "4h", 0, 0.2466, 0.5], ["Ru", "2a", 0, 0, 0], ["Br", "4g", 0, 0.2433, 0], ["Cl", "4i", 0.2086, 0, 0.48], ["Cl", "4i", 0.2671, 0, 0.0583]], "relaxed_in": "r²SCAN+rVV10", "starting_structure": "a calculated one from the Alexandria database"}, "values": {"anisotropy_constant_MJ_per_m3": 0.97, "anisotropy_energy_meV_per_magnetic_atom": 1.5, "easy_axis": "b", "hard_axis": "[0.88 0 1]", "direction_is_clear_of_the_known_error": null, "orbital_moments_μB": {"spins along b": {"Ru": 0.138, "Br": 0.016, "Cl1": 0.007, "Cl2": 0.007}, "spins along [−0.15 0 1]": {"Ru": 0.112, "Br": 0.0, "Cl1": 0.009, "Cl2": 0.009}}}, "ground_state": {"method": "r²SCAN+rVV10", "program": "dft", "energy_above_hull_meV_per_atom": 0, "magnetic_order": "antiferromagnetic"}, "notes_on_the_results": {"notes": ["In the calculated order, spins are opposed in all of the Ru–Ru pairs at 6.81 Å and in all at 6.84 Å. The real crystal's pattern can be another.", "These values may be far off, even in sign, since it is an insulator whose Ru has 3 of one spin's d orbitals, and 1 of the other's, over 80% full. If its 4d or 5d ion has four d electrons, as its orbitals' occupations suggest, spin–orbit coupling may really cancel the moment.", "Spin–orbit coupling is added to the collinear state by second variation, and then self-consistently. In r²SCAN the spin moments within atomic spheres are Ru ±1.29, Cl1 ±0.05, Cl2 ±0.05 μB. Without spin–orbit coupling, and on a rough k-mesh, the gap is about 0.2 eV. With the coupling, the narrowest in the self-consistent runs is 0.17 eV.", "The easiest direction comes out as b. Spins along [−0.15 0 1] cost 1.45 meV per magnetic atom more, and along [0.88 0 1], the hardest, 6.77. The barrier between the first two is K = 0.97 MJ/m³.", "In meV per magnetic atom, the energy along [−0.15 0 1] less that along b is made of +1.44 from spin–orbit coupling in second variation, +0.02 from making it self-consistent and +0.00 from the dipolar fields between the atoms (without a sample's shape). Half the change in each element's spin–orbit energy is Tl −0.08, Ru +0.93, Br +0.56, Cl −0.21. That splits what two elements cause together equally between them, and would add up to the first part if second order were exact.", "Orbital moments are means over a site's atoms, projected on orthogonalised (Löwdin) atomic orbitals, in second variation, and positive where parallel to the atom's spin.", "The dipolar part is summed over the spin density of the run without spin–orbit coupling. It leaves out each atom's field on itself, taking an atom to be all the points that lie nearest to it.", "In its projected form, r²SCAN sees the spin density only along the direction that is being tested, so a tilt of the spins away from that direction has no exchange field.", "The finest k-mesh has 256 points, with a smearing of 0.05 eV. The directions are compared by their free energies at that smearing. The PAW data and the cutoff, of 495 eV, are the defaults of the DFT code."]}, "run_times": {"this_property": ["r²SCAN single point (18 atoms, 32 k-points, spin-polarised): 26 s on 16 vCPUs (Intel Xeon).", "NumPy and SciPy, dipolar sum over the spin density: 10 s on 16 vCPUs (Intel Xeon).", "r²SCAN single point with force-theorem magnetic anisotropy, continued from the converged state, 2 runs (18 atoms, 32 k-points, spin-polarised): 46 s and 2.8 min (256-point k-mesh for the non-self-consistent bands) on 16 vCPUs (Intel Xeon).", "r²SCAN+SOC single point, 6 runs (18 atoms, 256 k-points, non-collinear): 5.4 to 11 min each on 16 vCPUs (Intel Xeon), summing to 46 min.", "Together these used 13 vCPU-hours."]}}